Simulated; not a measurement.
{"formula": "Ho5Tl3", "space_group": "I4/mcm", "property": "optical response and colour of a metal", "method": {"name": "r²SCAN", "program": "our DFT code", "known_error": "In our tests on 21 metals, its reflectance near 633 nm missed the measured one by 4 percentage points in the median, but by 19 to 28 in copper, TiN and AuAl₂, and in an earlier test by 38 in VN."}, "notes": ["The spectrum is that of independent particles, without local fields or spin–orbit coupling. The free electrons' damping isn't calculated, but taken as 0.1 eV. The transitions between bands are smeared by 0.1 eV, and their lifetimes, which would smooth peaks and dips, are left out.", "A reflectance is a flat surface's at normal incidence, and the colour is that of its mirror reflection in daylight. They and ε are means over polarisations. The film is free-standing and has that mean ε, and the sunlight is AM1.5G. The sphere is far smaller than the wavelength, and a value for a range is a mean over photon energy. The dip is the lowest clear local minimum from 390 to 750 nm, and its place is only rough.", "The 4f electrons of Ho are held in the core, so every transition from or to them is missing.", "The lowest plasmon is taken as the first energy at which ε₁ rises through zero with an ε₂ under 2, or under 5 if that zero is sharp. The strongest peak of energy loss can lie far higher. Over 8 eV ε₁ often grazes zero, so the plasmon can be many eV wide, and another zero could have counted. Its energy hasn't been tested against measurement.", "The remaining notes are on the crystal's structure and ground state.", "Ho is calculated as trivalent, with its 4f electrons held in the core, so their moment and levels are left out. Its PAW file is pslibrary's, regenerated with an added f projector that was set by agreement with VASP.", "The ground state's values with spin–orbit coupling are our DFT code's without it, plus the changes that VASP finds in r²SCAN, since our DFT code can't add it with our PAW files that hold 4f electrons in the core."], "structure": {"cell": {"a": 7.97, "c": 14.207}, "sites": [["Ho", "4c", 0, 0, 0], ["Ho", "16l", 0.1609, 0.6609, 0.1509], ["Tl", "4a", 0, 0, 0.25], ["Tl", "8h", 0.3651, 0.8651, 0]], "relaxed_in": "r²SCAN", "starting_structure": "a calculated one from the Materials Project"}, "values": {"unscreened_plasma_energy_of_free_electrons_eV": 1.37, "least_unscreened_plasma_energy_over_polarisations_eV": 1.3, "polarisation_of_plasmon_and_onset": "along c", "lowest_plasmon_eV": 11.51, "interband_onset_eV": null, "reflectance_percent": {"450 nm": 31, "550 nm": 44, "633 nm": 55, "650 nm": 56}, "permittivity_at_633_nm": {"ε1": -4.0, "ε2": 12}, "dip_in_reflectance": {"wavelength_nm": 470, "reflectance_percent": 30}, "interband_ε2": {"0.5 eV": 57, "0.75 eV": 44, "1 eV": 39, "1.25 eV": 32, "1.5 eV": 24, "2 eV": 11, "3 eV": 9.2, "5 eV": 9.0}, "plasmonic_quality_−ε1/ε2_at_633_nm": 0.34, "colour_CIELAB": {"L*": 72, "a*": 8, "b*": 16, "C*": 17}, "sunlight_absorbed_by_an_opaque_piece_percent": 47, "daylight_through_a_10_nm_film_percent": 44, "width_of_hyperbolic_range_eV": 0.0, "absorption_of_a_small_sphere_in_water_um2_per_um3": {"400 to 700 nm": 22, "700 to 1350 nm": 5.5}, "mean_interband_ε2_from_800_to_2500_nm": 38}, "ground_state": {"method": "r²SCAN", "program": "our DFT code", "energy_above_hull_meV_per_atom": 30, "magnetic_order_without_4f_moments": "none"}, "notes_on_the_results": {"notes": ["The free electrons' plasma energy is 1.37 eV (1.3 across c and 1.5 along c). The plasmon is given for light polarised along c, where the crystal conducts best. That polarisation's ε₁ first rises through zero at 0.28 eV, but with an ε₂ of 57 that is too damped to count as a plasmon. The lowest zero that is sharp, or has little loss, is the plasmon at 11.51 eV.", "Up to 8 eV, the mean ε₂ of the transitions between bands has a local peak of 11 at 4.2 eV. For light polarised along c, the ε₂ of the transitions between bands is already over 1 at 0.3 eV, the lowest energy that is looked at, so no onset is given. A clear window, in which it stays under 1 just above the plasmon, is looked for only where the plasmon lies under 5 eV.", "At 633 nm, depending on the polarisation, it reflects 57% across c and 51% along c, a contrast of 5 points by the unrounded values.", "Between 0.5 and 5 eV, a small sphere of it in water absorbs with its most prominent peak at 2.31 eV, where its cross-section for each volume is 30 μm² per μm³ and ε is −0.99 + 5.9i. By 5 eV that cross-section has risen further, to 59. The sphere's plasmon needs ε₁ near −3.5 and a small ε₂.", "From 3.17 eV to 3.59 eV, ε₁ is negative for one polarisation and positive for another, and that is the widest of several such stretches. But to count as hyperbolic it has to be larger in size than ε₂ in both, and no such range is 0.05 eV wide. Within that stretch it comes nearest at 3.36 eV, where ε is 5.4 + 8.4i across c and −0.56 + 10i along c.", "The remaining notes are on the crystal's structure and ground state.", "Another structure of this formula, one from the Materials Project in space group P6_3/mcm, lies 18 meV per atom below the crystal.", "Its lanthanide's own metal may have a lower magnetic order or stacking than we have counted, which could raise the energy above the hull slightly.", "In r²SCAN the crystal came out without moments, but a metal with much Ho can have a lower state with weak 5d moments, as the element has. Its formation energy, and any height above the hull, would then be slightly too high."]}, "run_times": {"this_property": ["Our DFT code, r²SCAN single point with independent-particle optics (16 atoms, 147 k-points, 268 bands, k·p interpolation between the k-points): 3.0 min on 4 vCPUs (AMD EPYC)."]}}